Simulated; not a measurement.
{"formula": "GaMo4S8", "space_group": "R3m", "property": "band gap", "method": {"name": "HSE06, without phonons or spin–orbit coupling", "program": "dft", "known_error": "We have no test on such magnets, and in our tests on 44 magnetic insulators of 3d metals HSE06 missed the measured gap by 0.7 eV on average."}, "notes": ["The least direct gap is taken within one spin.", "HSE06's band edges were sought on its k-mesh, at points where the ground state's bands lie at or near their edges, and where its own levels pointed to a narrower gap. So a place that symmetry doesn't fix is usually taken from those bands, and is only rough.", "An atomic sphere holds only a third to three quarters of a 4d or 5d ion's spin.", "Coordinates of k are in the reciprocal axes of the conventional cell.", "The remaining notes are on the crystal's structure and ground state.", "r²SCAN can choose the wrong magnetic order, or give one to a crystal that really has none."], "caution": "Some of these results are doubtful; see the notes after them.", "structure": {"cell": {"a": 6.962, "c": 16.763}, "sites": [["Ga", "3a", 0, 0, 0], ["Mo", "3a", 0, 0, 0.4031], ["Mo", "9b", 0.1959, 0.8041, 0.2012], ["S", "3a", 0, 0, 0.1365], ["S", "3a", 0, 0, 0.6323], ["S", "9b", 0.1793, 0.8207, 0.4583], ["S", "9b", 0.1803, 0.8197, 0.9572]], "relaxed_in": "r²SCAN", "starting_structure": "a calculated one from the Materials Project"}, "values": {"band_gap_eV": 1.0, "gap_type": "indirect", "valence_top_at": "zone-boundary point k = (0, 0.5, 1)", "conduction_bottom_at": "Γ", "least_direct_gap_eV": 1.1, "least_direct_gap_at": "near k = (0.35, 0.3, 0.5)", "sizes_of_the_largest_moments_within_atomic_spheres_μB": {"Mo": 0.18}}, "ground_state": {"method": "r²SCAN", "program": "dft", "energy_above_hull_meV_per_atom": 0, "band_gap_eV": 0.32, "magnetic_order": "ferromagnetic", "kind_of_order_is_decided_in_this_method": false}, "notes_on_the_results": {"notes": ["Both edges belong to the minority spin.", "HSE06 can hold up moments and open a false gap in a compound of a 4d or 5d metal that is really a metal, as many ruthenates and molybdates are.", "The remaining notes are on the crystal's structure and ground state.", "The magnetic order is undecided, since the lowest states are too close to rank with confidence.", "The gap depends on the order: in r²SCAN and on the same k-points, another state, with opposed spins and no net moment, has a gap that is 0.11 eV wider."]}, "run_times": {"this_property": ["HSE06 single point with band energies (13 atoms, 3×3×3 k-mesh, bands at 4 k-points, spin-polarised): 45 s on 16 vCPUs (AMD EPYC).", "PBEsol+U single point (13 atoms, 16 k-points, spin-polarised): 9 s on 4 vCPUs (AMD EPYC).", "HSE06 single point (13 atoms, 3×3×3 k-mesh, spin-polarised): 50 s on 16 vCPUs (AMD EPYC).", "Together these used 26 vCPU-minutes."]}}